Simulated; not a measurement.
{"formula": "C5H7N3OS", "space_group": "P-1", "property": "electric field gradients and quadrupole couplings", "method": {"name": "r²SCAN+rVV10", "program": "dft", "known_error": "In our tests on 74 crystals, 83 quadrupole couplings of various elements lay typically 10% from the measured ones, and within 25% four times in five, though small ones can be far off."}, "notes": ["The gradients are for atoms at rest. Vzz is the tensor's principal value of largest size. A coupling is the size of eQVzz/h, for the isotope's tabulated quadrupole moment Q (Stone, IAEA, INDC(NDS)-0833, 2021). A site's number counts its element's sites in the structure's order.", "Our tests had no ²H, and no ¹⁴N in a molecule. Where water or a CH₃, NH₃ or NH₄ group turns, a measured coupling is an average, and can be far smaller.", "The remaining notes are on the crystal's structure and ground state.", "In a crystal of molecules, the gap in r²SCAN+rVV10 was typically 35 to 45% narrower than by G₀W₀ in our tests."], "caution": "Some of these results are doubtful; see the notes after them.", "structure": {"cell": {"a": 5.108, "b": 7.947, "c": 8.671, "alpha": 98.43, "beta": 99.01, "gamma": 107.09}, "sites": [["C", "2i", 0.0119, 0.4543, 0.2733], ["C", "2i", 0.0961, 0.1886, 0.3764], ["C", "2i", 0.2223, 0.2514, 0.1346], ["C", "2i", 0.2895, 0.0768, 0.3553], ["C", "2i", 0.3215, 0.2761, 0.8905], ["H", "2i", 0.122, 0.8985, 0.6465], ["H", "2i", 0.0385, 0.5204, 0.8464], ["H", "2i", 0.1975, 0.94, 0.371], ["H", "2i", 0.1764, 0.5871, 0.6783], ["H", "2i", 0.1524, 0.2712, 0.4962], ["H", "2i", 0.3481, 0.6634, 0.3251], ["H", "2i", 0.4943, 0.1399, 0.4346], ["O", "2i", 0.2006, 0.6066, 0.3802], ["N", "2i", 0.1221, 0.3039, 0.2593], ["N", "2i", 0.2303, 0.3325, 0.0124], ["N", "2i", 0.3926, 0.2346, 0.7726], ["S", "2i", 0.3366, 0.0668, 0.1505]], "relaxed_in": "r²SCAN+rVV10", "starting_structure": "a measured one from the Crystallography Open Database"}, "values": {"sites": {"C1": {"Vzz_1e21_V_per_m2": -3.99, "asymmetry": 0.76}, "C2": {"Vzz_1e21_V_per_m2": 3.3, "asymmetry": 0.47}, "C3": {"Vzz_1e21_V_per_m2": 2.14, "asymmetry": 0.34}, "C4": {"Vzz_1e21_V_per_m2": 3.08, "asymmetry": 0.4}, "C5": {"Vzz_1e21_V_per_m2": -3.11, "asymmetry": 0.12}, "H1": {"Vzz_1e21_V_per_m2": 2.63, "asymmetry": 0.06, "isotope": "2H", "quadrupole_coupling_size_MHz": 0.182, "highest_NQR_line_MHz": 0.139}, "H2": {"Vzz_1e21_V_per_m2": 2.56, "asymmetry": 0.06, "isotope": "2H", "quadrupole_coupling_size_MHz": 0.177, "highest_NQR_line_MHz": 0.135}, "H3": {"Vzz_1e21_V_per_m2": 2.72, "asymmetry": 0.03, "isotope": "2H", "quadrupole_coupling_size_MHz": 0.188, "highest_NQR_line_MHz": 0.142}, "H4": {"Vzz_1e21_V_per_m2": 2.65, "asymmetry": 0.06, "isotope": "2H", "quadrupole_coupling_size_MHz": 0.183, "highest_NQR_line_MHz": 0.14}, "H5": {"Vzz_1e21_V_per_m2": 2.67, "asymmetry": 0.06, "isotope": "2H", "quadrupole_coupling_size_MHz": 0.184, "highest_NQR_line_MHz": 0.141}, "H6": {"Vzz_1e21_V_per_m2": 3.11, "asymmetry": 0.18, "isotope": "2H", "quadrupole_coupling_size_MHz": 0.215, "highest_NQR_line_MHz": 0.171}, "H7": {"Vzz_1e21_V_per_m2": 2.73, "asymmetry": 0.04, "isotope": "2H", "quadrupole_coupling_size_MHz": 0.189, "highest_NQR_line_MHz": 0.144}, "O": {"Vzz_1e21_V_per_m2": 15.8, "asymmetry": 0.92, "isotope": "17O", "quadrupole_coupling_size_MHz": 9.8, "highest_NQR_line_MHz": 2.63}, "N1": {"Vzz_1e21_V_per_m2": -7.85, "asymmetry": 0.12, "Vzz_axis": "at 87° to its shortest bond (to C)", "isotope": "14N", "quadrupole_coupling_size_MHz": 3.88, "highest_NQR_line_MHz": 3.03}, "N2": {"Vzz_1e21_V_per_m2": 7.06, "asymmetry": 0.25, "Vzz_axis": "at 27° to its shortest bond (to C)", "isotope": "14N", "quadrupole_coupling_size_MHz": 3.49, "highest_NQR_line_MHz": 2.83}, "N3": {"Vzz_1e21_V_per_m2": -3.85, "asymmetry": 0.37, "Vzz_axis": "towards a neighbouring C", "isotope": "14N", "quadrupole_coupling_size_MHz": 1.9, "highest_NQR_line_MHz": 1.6}, "S": {"Vzz_1e21_V_per_m2": -22.2, "asymmetry": 0.83, "isotope": "33S", "quadrupole_coupling_size_MHz": 37.3, "highest_NQR_line_MHz": 20.7}}}, "ground_state": {"method": "r²SCAN+rVV10", "program": "dft", "energy_above_hull_meV_per_atom": 234, "magnetic_order": "none"}, "notes_on_the_results": {"notes": ["By Löwdin's projections, N1's p orbital along the axis of Vzz holds 1.54 electrons, and the two across it 1.18 each on average; N2's p orbital along the axis of Vzz holds 1.12 electrons, and the two across it 1.46 each on average; N3's p orbital along the axis of Vzz holds 1.43 electrons, and the two across it 1.23 each on average. These counts move charge from anions to cations, so they compare only between sites with like neighbours, and to about 0.03 electron. In our tests such counts followed large changes of a gradient, but not always those of about 10%.", "Where the asymmetry is near 1, Vzz's sign and axis say little.", "The remaining notes are on the crystal's structure and ground state.", "Its volume ends 8% smaller and its cell's a ends 8% shorter than in the measured structure from which it began. The calculation leaves out thermal and zero-point expansion."]}, "run_times": {"this_property": ["r²SCAN+rVV10 single point with electric field gradients (34 atoms, 128 k-points): 16 s on 16 vCPUs (Intel Xeon).", "r²SCAN+rVV10 single point (34 atoms, 128 k-points): 27 s on 16 vCPUs (Intel Xeon).", "Together these used 11 vCPU-minutes."]}}